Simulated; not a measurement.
{"formula": "CaIn2O4", "space_group": "Fd-3m", "property": "relaxed structure and formation energy", "method": {"name": "r²SCAN", "program": "dft", "known_error": "On oxides and halides in our tests, it missed measured formation enthalpies by 0.07 eV per atom and volumes by 1% on average. Its competing phases and elements may have used any of our builds. Put on one zero, their energies agreed within 0.13 meV per atom in nine of ten, but about one magnetic run in fifty ended in another state."}, "notes": ["A learned potential took the relaxation's first steps, and DFT finished it. No distortion of lower symmetry was looked for, except any that an order of spins or orbitals brings, so the crystal may be unstable against one.", "The hull is built from a list of measured and predicted phases of these elements, in the same method. Most of those were relaxed by a learned potential and then loosely by DFT, which in a few left the potential's cell as it was.", "The formation energy is relative to fcc Ca, tetragonal In and O₂ molecules.", "The relaxed crystal is itself among the listed phases, one from the Materials Project.", "The gap in r²SCAN is typically 20 to 30% too narrow, by our tests."], "values": {"formation_energy_eV_per_atom": -2.249, "energy_above_hull_meV_per_atom": 16, "cohesive_energy_eV_per_atom": 4.85, "band_gap_eV": 2.64, "gap_is_direct": true, "least_direct_gap_eV": 2.64, "density_g_per_cm3": 5.55, "volume_Å3_per_atom": 14.27, "magnetic_order": "none", "dimensions_of_bonding": 3, "is_polar": false, "nearest_neighbours_Å": {"In–O": 2.2, "Ca–O": 2.23}, "neighbours": {"Ca": "4 O at 2.23 Å [CaO₄ tetrahedron]", "In": "6 O at 2.20 Å [InO₆ octahedron, angles 83 to 97°]", "O": "3 In at 2.20 Å and 1 Ca at 2.23 Å"}, "shortest_distances_of_other_pairs_Å": {"In–In": 3.28, "Ca–In": 3.85}, "lowest_mixture_of_other_formulas": [{"formula": "In2O3", "space_group": "Ia-3", "share_of_atoms": 0.714, "formation_energy_eV_per_atom": -1.851, "structure_is_from": "the Materials Project"}, {"formula": "CaO", "space_group": "Fm-3m", "share_of_atoms": 0.286, "formation_energy_eV_per_atom": -3.219, "structure_is_from": "the Materials Project"}], "energy_above_that_mixture_meV_per_atom": -7}, "measured": ["Measured on CaIn2O4 (Pnma): band gap 3.2 eV (powder, approximate, RuO2-loaded photocatalyst).", "Measured on CaIn2O4 (orthorhombic, Pnma): band gap 3.88 eV (powder, diffuse reflectance)."], "structure": {"origin_choice": 2, "cell": {"a": 9.28}, "sites": [["Ca", "8a", 0.125, 0.125, 0.125], ["In", "16d", 0.5, 0.5, 0.5], ["O", "32e", 0.264, 0.264, 0.264]], "relaxed_in": "r²SCAN", "before_relaxation": {"source": "a calculated one from the Materials Project", "space_group": "Fd-3m", "origin_choice": 2, "cell": {"a": 9.3}, "sites": [["Ca", "8a", 0.125, 0.125, 0.125], ["In", "16d", 0.5, 0.5, 0.5], ["O", "32e", 0.2641, 0.2641, 0.2641]]}}, "notes_on_the_results": {"notes": ["Through its 4 O, Ca shares corners with 12 In. Through its 6 O, In shares edges with 6 In, and corners with 6 Ca.", "The crystal lies 16 meV per atom above another structure of this formula, one built by analogy with a form of SrIn₂O₄, in space group Pnma. That structure has a formation energy of −2.264 eV per atom and 12.6 Å³ per atom, and is listed with 28 atoms in its primitive cell. On its own mesh of k-points, that structure's gap is 2.6 eV in r²SCAN.", "No moments survive from a start with parallel spins.", "The band gap is direct, at Γ."]}, "run_times": {"relaxation_and_ground_state": ["r²SCAN single point, 2 runs (14 atoms): 6 s (4×4×4 k-mesh, spin-polarised) and 6 s (6×6×6 k-mesh) on 4 vCPUs (AMD EPYC).", "r²SCAN relaxation (14 atoms, 4×4×4 k-mesh, 4 steps): 11 s on 4 vCPUs (Intel Xeon).", "r²SCAN single point with band energies (14 atoms, 4×4×4 k-mesh, bands at 32 k-points): 4 s on 16 vCPUs (AMD EPYC).", "r²SCAN single point with band energies (14 atoms, 4×4×4 k-mesh, bands at 2 k-points): 3 s on 4 vCPUs (AMD EPYC 9R05).", "Together these used 2.8 vCPU-minutes."]}}